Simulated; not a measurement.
{"formula": "Sr2LaRh4Sb3", "space_group": "P-4m2", "property": "magnetic ground state among collinear orders", "method": {"name": "r²SCAN", "program": "dft", "known_error": "On metals with no moment on V to Ni or in an f shell in our tests, it told rightly whether a magnet has a net moment or is an antiferromagnet in 4 of 7, gave moments to 7 of 18 that have no magnetic order, and made weak magnets' moments several times too large. Its competing phases and elements may have used any of our builds. Put on one zero, their energies agreed within 0.13 meV per atom in nine of ten, but about one magnetic run in fifty ended in another state."}, "notes": ["The moments are spins alone, and a site's is that within a sphere whose radius is about 0.4 of its atom's shortest bond.", "A label such as Rh1 counts that element's sites, in the structure's order.", "The values with spin–orbit coupling rest on a further run, with no atom moved and the spins started along c. All the others leave it out.", "The polarisation is averaged over about 0.1 eV."], "caution": "Some of these results are doubtful; see the notes after them.", "values": {"magnetic_order": "ferromagnetic", "kind_of_order_is_decided_in_this_method": false, "net_moment_μB_per_formula_unit": 0.53, "magnetisation_T": 0.027, "site_moments_μB": {"Rh1": 0.28, "Rh2": 0.28}, "spin_polarisation_at_fermi_level_percent": 8, "with_spin_orbit": {"sizes_of_spin_moments_μB": {"Rh": {"from": 0.02, "to": 0.3}}, "net_spin_moment_μB_per_formula_unit": 0.59}, "without_it_on_the_same_k_points": {"sizes_of_spin_moments_μB": {"Rh": {"from": 0.02, "to": 0.31}}, "net_spin_moment_μB_per_formula_unit": 0.61}, "list_of_orders": [{"order": "parallel spins", "energy_meV_per_magnetic_atom": 0}, {"order": "spins opposed in all of the Rh1–Rh1 pairs at 11.03 Å", "energy_meV_per_magnetic_atom": 0.8}, {"order": "no moments", "energy_meV_per_magnetic_atom": 8.8}]}, "structure": {"cell": {"a": 4.592, "c": 11.031}, "sites": [["Sr", "2g", 0, 0.5, 0.2719], ["La", "1a", 0, 0, 0], ["Rh", "1c", 0.5, 0.5, 0.5], ["Rh", "1d", 0, 0, 0.5], ["Rh", "2g", 0, 0.5, 0.8578], ["Sb", "1b", 0.5, 0.5, 0], ["Sb", "2g", 0, 0.5, 0.6231]], "relaxed_in": "r²SCAN", "starting_structure": "a calculated one from the Alexandria database"}, "ground_state": {"method": "r²SCAN", "program": "dft", "energy_above_hull_meV_per_atom": 36}, "notes_on_the_results": {"notes": ["By their coarse meshes of k-points, the list's energies can be several meV off.", "The magnetic order is undecided, since the lowest states are too close to rank with confidence. One of them has opposed spins and no net moment, and the values are for another. DFT often gives a metal weak moments that the real one lacks, so this one's may not be real.", "This is the lowest state found from 12 collinear starts. The list's distances and energies, per magnetic atom, are from rougher runs with fewer k-points, on the structure relaxed from parallel spins. With the full k-points, and relaxed only where that promised a gain, the best other state lies 0.1 meV per magnetic atom higher. The atoms that count as magnetic here are half of the Rh."]}}